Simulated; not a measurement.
{"formula": "LaZn3Ga", "space_group": "I4mm", "property": "optical response and colour of a metal", "method": {"name": "r²SCAN", "program": "dft", "known_error": "In our tests on 21 metals, its reflectance near 633 nm missed the measured one by 4 percentage points in the median, but by 19 to 28 in copper, TiN and AuAl₂, and in an earlier test by 38 in VN."}, "notes": ["The spectrum is that of independent particles, without local fields or spin–orbit coupling. The free electrons' damping isn't calculated, but taken as 0.1 eV. The transitions between bands are smeared by 0.1 eV, and their lifetimes, which would smooth peaks and dips, are left out.", "A reflectance is a flat surface's at normal incidence, and the colour is that of its mirror reflection in daylight. They and ε are means over polarisations. The film is free-standing and has that mean ε, and the sunlight is AM1.5G. The sphere is far smaller than the wavelength, and a value for a range is a mean over photon energy. The dip is the lowest clear local minimum from 390 to 750 nm, and its place is only rough.", "r²SCAN misplaces the f levels of La, so the transitions from or to them are unreliable.", "The lowest plasmon is taken as the first energy at which ε₁ rises through zero with an ε₂ under 2, or under 5 if that zero is sharp. The strongest peak of energy loss can lie far higher. Over 8 eV ε₁ often grazes zero, so the plasmon can be many eV wide, and another zero could have counted. Its energy hasn't been tested against measurement."], "structure": {"cell": {"a": 4.304, "c": 10.478}, "sites": [["La", "2a", 0, 0, 0], ["Zn", "2a", 0, 0, 0.3779], ["Zn", "4b", 0, 0.5, 0.2492], ["Ga", "2a", 0, 0, 0.6157]], "relaxed_in": "r²SCAN", "starting_structure": "a calculated one from the Alexandria database"}, "values": {"unscreened_plasma_energy_of_free_electrons_eV": 5.38, "least_unscreened_plasma_energy_over_polarisations_eV": 5.3, "polarisation_of_plasmon_and_onset": "none, as they are those of the mean ε", "lowest_plasmon_eV": 12.99, "interband_onset_eV": null, "reflectance_percent": {"450 nm": 55, "550 nm": 55, "633 nm": 53, "650 nm": 52}, "permittivity_at_633_nm": {"ε1": 2.2, "ε2": 20}, "dip_in_reflectance": {"wavelength_nm": 690, "reflectance_percent": 51}, "interband_ε2": {"0.5 eV": 35, "0.75 eV": 31, "1 eV": 25, "1.25 eV": 23, "1.5 eV": 18, "2 eV": 20, "3 eV": 12, "5 eV": 8.7}, "colour_CIELAB": {"L*": 79, "a*": -1, "b*": 0, "C*": 1}, "sunlight_absorbed_by_an_opaque_piece_percent": 40, "daylight_through_a_10_nm_film_percent": 22, "width_of_hyperbolic_range_eV": 0.0, "absorption_of_a_small_sphere_in_water_um2_per_um3": {"400 to 700 nm": 16, "700 to 1350 nm": 6.5}, "mean_interband_ε2_from_800_to_2500_nm": 27}, "ground_state": {"method": "r²SCAN", "program": "dft", "energy_above_hull_meV_per_atom": 0, "magnetic_order": "none"}, "notes_on_the_results": {"notes": ["The free electrons' plasma energy is 5.38 eV (5.3 across c and 5.5 along c). The mean ε₁ first rises through zero at 1.74 eV, but with an ε₂ of 17 that is too damped to count as a plasmon. The lowest zero that is sharp, or has little loss, is the plasmon at 12.99 eV.", "Up to 8 eV, the mean ε₂ of the transitions between bands has local peaks of 41 at 0.6 eV and 21 at 2.1 eV. It is already over 1 at 0.3 eV, the lowest energy that is looked at, so no onset is given. A clear window, in which it stays under 1 just above the plasmon, is looked for only where the plasmon lies under 5 eV.", "At 633 nm, by axis, ε is 5.0 + 22i across c and −3.5 + 15i along c. Depending on the polarisation, it reflects 52% across c and 54% along c, a contrast of 2 points.", "The absorption of a small sphere of it in water has no strong, clear peak between 0.5 and 5 eV, but rises to 60 μm² per μm³ by 5 eV. The sphere's plasmon needs ε₁ near −3.5 and a small ε₂.", "From 1.69 eV to 2.16 eV, ε₁ is negative for one polarisation and positive for another, and that is the widest of several such stretches. But to count as hyperbolic it has to be larger in size than ε₂ in both, and no such range is 0.05 eV wide. Within that stretch it comes nearest at 1.84 eV, where ε is 5.0 + 18i across c and −4.3 + 16i along c."]}, "run_times": {"this_property": ["r²SCAN single point with independent-particle optics (5 atoms, 600 k-points, 41 empty bands): 4.8 min on 4 vCPUs (AMD EPYC)."]}}